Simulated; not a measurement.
{"formula": "In3UI2Br6", "space_group": "C2/m", "property": "magnetic ground state among collinear orders", "method": {"name": "r²SCAN+U (U = 1 eV on uranium)", "program": "dft", "known_error": "On oxides and halides of Ce and uranium we have tested it on only two measured magnets, which are too few to give its error."}, "notes": ["The moments are spins alone, and a site's is that within a sphere whose radius is about 0.4 of its atom's shortest bond.", "The values with spin–orbit coupling rest on a further run, with no atom moved and the spins started along c. All the others leave it out. A small change in an actinide's spin doesn't show that the coupling matters little.", "The moments on uranium are the spins alone, without the orbital moment, which opposes the spin and is usually as large or larger. The real moments on uranium, and their order, may be quite different, or they may vanish.", "The ground state's two gaps alone don't show whether spin–orbit coupling has inverted the bands.", "In our tests on UO₂, CeO₂ and CeF₃, the gap in r²SCAN+U was about 1 to 3 eV too narrow (against the measured gaps in Chen and Kaltsoyannis, J. Phys. Chem. C 126, 11426, 2022; Lukens et al., Chemical Science, 2023; and Itoh et al., Journal of Luminescence, 2009).", "With spin–orbit coupling a gap in r²SCAN+U is usually too narrow, unless the bands are inverted, so it needn't be nearer the real one than the gap without."], "caution": "Some of these results are doubtful; see the notes after them.", "values": {"magnetic_order": "antiferromagnetic", "kind_of_order_is_decided_in_this_method": false, "net_moment_μB_per_formula_unit": 0.0, "site_moments_μB": {"U": [2.71, -2.71]}, "with_spin_orbit": {"sizes_of_spin_moments_μB": {"U": 2.57}}, "without_it_on_the_same_k_points": {"sizes_of_spin_moments_μB": {"U": 2.71}}, "list_of_orders": [{"order": "the ground state's order (spins opposed in all of the U–U pairs at 6.60 Å, all at 8.34 Å and half at 9.27 Å)", "energy_meV_per_magnetic_atom": -1.3}, {"order": "spins opposed in all of the U–U pairs at 6.60 Å, none at 8.34 Å and none at 9.27 Å", "energy_meV_per_magnetic_atom": -1.2}, {"order": "spins opposed in none of the U–U pairs at 6.60 Å, none at 8.34 Å and all at 9.27 Å", "energy_meV_per_magnetic_atom": -0.7}, {"order": "spins opposed in all of the U–U pairs at 6.60 Å, none at 8.34 Å and all at 9.27 Å", "energy_meV_per_magnetic_atom": -0.7}, {"order": "parallel spins", "energy_meV_per_magnetic_atom": 0}]}, "structure": {"cell": {"a": 16.552, "b": 8.344, "c": 6.602, "beta": 93.69}, "sites": [["In", "2a", 0, 0, 0], ["In", "4f", 0.25, 0.25, 0.5], ["U", "2d", 0, 0.5, 0.5], ["I", "4i", 0.1456, 0, 0.8039], ["Br", "4i", 0.3511, 0, 0.2523], ["Br", "8j", 0.0706, 0.2491, 0.2521]], "relaxed_in": "r²SCAN+U (U = 1 eV on uranium)", "starting_structure": "a calculated one from the Alexandria database"}, "ground_state": {"method": "r²SCAN+U", "program": "dft", "energy_above_hull_meV_per_atom": 87}, "notes_on_the_results": {"notes": ["By their coarse meshes of k-points, the list's energies can be several meV off.", "The magnetic order is undecided, since the lowest states are too close to rank with confidence. One of them has a net moment of 3.0 μB per formula unit, and the values are for another. Spins are opposed in all of the U–U pairs at 6.60 Å and in all at 8.34 Å. The spins form alternating (1 1 −1) layers, 5.0 Å apart. With its spins parallel, the net moment is 3.00 μB per formula unit, which counts the spin outside the spheres too.", "This is the lowest state found from 11 collinear starts. The list's distances and energies, per U, are from rougher runs with fewer k-points, on the structure relaxed from parallel spins. With the full k-points, and relaxed only where that promised a gain, this state lies 0.8 meV per U below parallel spins. Relaxing this order promised next to no gain, so its structure is the one to which the parallel start relaxed. The gap depends on the order: in r²SCAN+U and on the same k-points, another state, with a net moment of 3.0 μB per formula unit, has a gap that is 0.08 eV narrower. The list leaves out further states, from −0.6 up.", "The electrons with a U may settle in several states, and this is the lowest that a search found in this cell."]}}